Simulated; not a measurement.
{"material": "amorphous Al₀.₆Er₀.₄O₁.₅ on GaN", "family": "amorphous insulators on GaN and silicon carbide", "design": {"channel": "GaN", "host": "Al", "guest": "Er", "share": 0.4, "nitrogen": 0}, "what": "one periodic stack of amorphous Al₀.₆Er₀.₄O₁.₅ and GaN(0001), with two interfaces", "formula": "Al29Er19Ga120H18N120O81", "method": "Quenched from the melt with the learned potential PET-MAD, and partly relaxed in r²SCAN (our DFT code) with the channel's inner planes held. The barriers use this stack's line-up, HSE06 edges for the channel, and dielectric-dependent PBE0 edges for the vibrating glass. The channel is two mirrored halves, whose backs are capped with hydrogen and face each other across a gap.", "check_against_measurements": {"summary": "Barriers for holes were compared with 18 photoemission values from three groups, mostly of simple oxides on GaN. A change of insulator within one group's values was 0.63 eV off, against 1.03 eV for predicting no change, but among the metal oxides alone it was hardly better than predicting no change. Barriers for electrons failed the same check (1.6 eV off, no better than no change), and oxynitrides, the interface's own dipole and the other properties are unchecked.", "properties": {"barrier for holes": {"bar": "missed, with an error in a change of 0.63 eV, where 0.5 was allowed and predicting no change gives 1.03", "least_change_taken_as_resolved": "0.65 eV"}}, "failed": {"barrier for electrons": "an error in a change of 1.63 eV, against a bar of 0.50 and 1.60 for predicting no change"}}, "known_limit": "Against 12 measured cases on GaN and SiC, ten of this method's conduction edges were within about 0.8 eV, as often high as low. MgO's was about 3 eV too low, and that of an oxide of Al and Ti 1.5 eV too high. So a change in the barrier for electrons between insulators was no better than predicting none. Where our DFT code holds a lanthanide's 4f shell in the core, it uses pslibrary's PAW files with an added f projector. That projector was set by agreement with VASP, so a repeat in VASP isn't wholly independent.", "caveats": ["The learned potential treated Er as Y. DFT has Er with its 4f shell in the core, so the edges leave out any 4f levels.", "By our own rule, a cell is partly crystallised if its cations' strongest Bragg peak is over half a perfect crystal's. Glassy ones have 0.15 to 0.4 of it, and some lie between.", "The hybrid's gaps of these glasses can miss those of real films by about 2 eV either way. Silica's is 9.9 eV against a measured 8.9 (Afanas'ev and Stesmans, 2000), and MgO's barriers on GaN are 2.3 eV for holes and 0.1 for electrons, against a measured 1.2 and 2.8 (Supardan and colleagues, 2019)."], "against_photoemission": "This very pair wasn't compared. In the check's Al₂O₃ on GaN, the insulator's conduction edge over the channel's valence edge is 0.13 eV above the median of 3 series of measurements (whose values span 0.8 eV), and the barrier for holes is within 0.1 eV of the median of 2 series of measurements (whose values span 0.8 eV). In the check's Al₀.₆₄Ti₀.₃₆O₁.₆₈ on GaN, the insulator's conduction edge over the channel's valence edge is 1.55 eV above one group's measured value, and the barrier for holes is 0.66 eV above one group's measured value. This design may miss by another amount.", "quench_ps": 13.8, "partly_crystallised": false, "strongest_bragg_peak_of_the_cations": 0.26, "barriers_ev": {"electrons": 1.73, "holes": 1.658}, "r2scan_gap_at_one_k_point_ev": 2.208, "largest_force_left_ev_angstrom": 0.122, "structure_from_learned_potential": {"lattice_angstrom": [[9.567, 5.524, 0.0], [-9.567, 5.524, 0.0], [0.0, 0.0, 46.469]], "sites_fractional": [["Ga", 0.9955, 0.5065, 0.6046], ["Ga", 0.1663, 0.8361, 0.6062], ["Ga", 0.9979, 0.0038, 0.6002], ["Ga", 0.1695, 0.3366, 0.6037], ["Ga", 0.3335, 0.6646, 0.607], ["Ga", 0.3366, 0.171, 0.6024], ["Ga", 0.504, 0.5057, 0.604], ["Ga", 0.662, 0.8371, 0.6021], ["Ga", 0.4987, 0.0012, 0.6071], ["Ga", 0.6633, 0.3326, 0.6036], ["Ga", 0.8295, 0.6712, 0.6019], ["Ga", 0.8327, 0.1709, 0.603], ["N", 0.1664, 0.6685, 0.5917], ["N", 0.333, 0.0011, 0.591], ["N", 0.1686, 0.172, 0.589], ["N", 0.3344, 0.501, 0.5906], ["N", 0.4929, 0.8342, 0.5905], ["N", 0.5011, 0.3384, 0.5895], ["N", 0.6661, 0.6719, 0.5887], ["N", 0.8307, 0.0037, 0.5888], ["N", 0.663, 0.1666, 0.5903], ["N", 0.8292, 0.5029, 0.5898], ["N", 0.9997, 0.8345, 0.59], ["N", 0.0035, 0.3408, 0.5912], ["Ga", 0.1673, 0.6672, 0.5491], ["Ga", 0.3335, 0.9995, 0.5487], ["Ga", 0.1678, 0.1683, 0.5473], ["Ga", 0.3338, 0.5009, 0.5484], ["Ga", 0.498, 0.8335, 0.5486], ["Ga", 0.5005, 0.3345, 0.5478], ["Ga", 0.6665, 0.6671, 0.5473], ["Ga", 0.8325, 0.0004, 0.5473], ["Ga", 0.665, 0.1657, 0.5483], ["Ga", 0.8328, 0.4998, 0.5478], ["Ga", 0.0007, 0.8329, 0.5478], ["Ga", 0.0008, 0.3346, 0.5483], ["N", 0.0, 0.5, 0.5341], ["N", 0.1667, 0.8333, 0.5341], ["N", 0.0, 0.0, 0.5341], ["N", 0.1667, 0.3333, 0.5341], ["N", 0.3333, 0.6667, 0.5341], ["N", 0.3333, 0.1667, 0.5341], ["N", 0.5, 0.5, 0.5341], ["N", 0.6667, 0.8333, 0.5341], ["N", 0.5, 0.0, 0.5341], ["N", 0.6667, 0.3333, 0.5341], ["N", 0.8333, 0.6667, 0.5341], ["N", 0.8333, 0.1667, 0.5341], ["Ga", 0.0, 0.5, 0.492], ["Ga", 0.1667, 0.8333, 0.492], ["Ga", 0.0, 0.0, 0.492], ["Ga", 0.1667, 0.3333, 0.492], ["Ga", 0.3333, 0.6667, 0.492], ["Ga", 0.3333, 0.1667, 0.492], ["Ga", 0.5, 0.5, 0.492], ["Ga", 0.6667, 0.8333, 0.492], ["Ga", 0.5, 0.0, 0.492], ["Ga", 0.6667, 0.3333, 0.492], ["Ga", 0.8333, 0.6667, 0.492], ["Ga", 0.8333, 0.1667, 0.492], ["N", 0.1667, 0.6667, 0.4782], ["N", 0.3333, 1.0, 0.4782], ["N", 0.1667, 0.1667, 0.4782], ["N", 0.3333, 0.5, 0.4782], ["N", 0.5, 0.8333, 0.4782], ["N", 0.5, 0.3333, 0.4782], ["N", 0.6667, 0.6667, 0.4782], ["N", 0.8333, 1.0, 0.4782], ["N", 0.6667, 0.1667, 0.4782], ["N", 0.8333, 0.5, 0.4782], ["N", 0.0, 0.8333, 0.4782], ["N", 1.0, 0.3333, 0.4782], ["Ga", 0.1667, 0.6667, 0.4361], ["Ga", 0.3333, 1.0, 0.4361], ["Ga", 0.1667, 0.1667, 0.4361], ["Ga", 0.3333, 0.5, 0.4361], ["Ga", 0.5, 0.8333, 0.4361], ["Ga", 0.5, 0.3333, 0.4361], ["Ga", 0.6667, 0.6667, 0.4361], ["Ga", 0.8333, 1.0, 0.4361], ["Ga", 0.6667, 0.1667, 0.4361], ["Ga", 0.8333, 0.5, 0.4361], ["Ga", 0.0, 0.8333, 0.4361], ["Ga", 1.0, 0.3333, 0.4361], ["N", 0.0, 0.5, 0.4223], ["N", 0.1667, 0.8333, 0.4223], ["N", 0.0, 0.0, 0.4223], ["N", 0.1667, 0.3333, 0.4223], ["N", 0.3333, 0.6667, 0.4223], ["N", 0.3333, 0.1667, 0.4223], ["N", 0.5, 0.5, 0.4223], ["N", 0.6667, 0.8333, 0.4223], ["N", 0.5, 0.0, 0.4223], ["N", 0.6667, 0.3333, 0.4223], ["N", 0.8333, 0.6667, 0.4223], ["N", 0.8333, 0.1667, 0.4223], ["Ga", 0.0, 0.5, 0.3802], ["Ga", 0.1667, 0.8333, 0.3802], ["Ga", 0.0, 0.0, 0.3802], ["Ga", 0.1667, 0.3333, 0.3802], ["Ga", 0.3333, 0.6667, 0.3802], ["Ga", 0.3333, 0.1667, 0.3802], ["Ga", 0.5, 0.5, 0.3802], ["Ga", 0.6667, 0.8333, 0.3802], ["Ga", 0.5, 0.0, 0.3802], ["Ga", 0.6667, 0.3333, 0.3802], ["Ga", 0.8333, 0.6667, 0.3802], ["Ga", 0.8333, 0.1667, 0.3802], ["N", 0.1667, 0.6667, 0.3665], ["N", 0.3333, 1.0, 0.3665], ["N", 0.1667, 0.1667, 0.3665], ["N", 0.3333, 0.5, 0.3665], ["N", 0.5, 0.8333, 0.3665], ["N", 0.5, 0.3333, 0.3665], ["N", 0.6667, 0.6667, 0.3665], ["N", 0.8333, 1.0, 0.3665], ["N", 0.6667, 0.1667, 0.3665], ["N", 0.8333, 0.5, 0.3665], ["N", 0.0, 0.8333, 0.3665], ["N", 1.0, 0.3333, 0.3665], ["H", 0.3333, 1.0, 0.3445], ["H", 0.1667, 0.1667, 0.3445], ["H", 0.3333, 0.5, 0.3445], ["H", 0.5, 0.8333, 0.3445], ["H", 0.6667, 0.6667, 0.3445], ["H", 0.6667, 0.1667, 0.3445], ["H", 0.8333, 0.5, 0.3445], ["H", 0.0, 0.8333, 0.3445], ["H", 1.0, 0.3333, 0.3445], ["Ga", 0.0031, 0.497, 0.0017], ["Ga", 0.1704, 0.8354, 0.0028], ["Ga", 0.0036, 0.9995, 0.0021], ["Ga", 0.1711, 0.3328, 0.0027], ["Ga", 0.3335, 0.6693, 0.9989], ["Ga", 0.3368, 0.1643, 0.0001], ["Ga", 0.4969, 0.4992, 0.9994], ["Ga", 0.6778, 0.8334, 0.9987], ["Ga", 0.5045, 0.9982, 0.9994], ["Ga", 0.6669, 0.3345, 0.9999], ["Ga", 0.8356, 0.6657, 0.0024], ["Ga", 0.8376, 0.1663, 0.0003], ["N", 0.1673, 0.666, 0.0147], ["N", 0.3418, 0.0019, 0.0146], ["N", 0.1726, 0.1656, 0.0144], ["N", 0.3353, 0.5043, 0.0137], ["N", 0.5081, 0.8339, 0.0122], ["N", 0.4999, 0.333, 0.0137], ["N", 0.6659, 0.6637, 0.014], ["N", 0.8376, 0.0018, 0.0145], ["N", 0.6692, 0.1678, 0.0125], ["N", 0.8343, 0.4969, 0.0137], ["N", 0.0005, 0.8308, 0.0157], ["N", 0.002, 0.3306, 0.0152], ["Ga", 0.1672, 0.6663, 0.0562], ["Ga", 0.3351, 0.0008, 0.0563], ["Ga", 0.1678, 0.1665, 0.0563], ["Ga", 0.3344, 0.5014, 0.0558], ["Ga", 0.5015, 0.8334, 0.055], ["Ga", 0.4998, 0.3334, 0.0557], ["Ga", 0.6661, 0.6665, 0.0558], ["Ga", 0.8336, 0.0002, 0.0561], ["Ga", 0.6669, 0.1667, 0.0554], ["Ga", 0.8333, 0.4994, 0.0561], ["Ga", 0.0001, 0.833, 0.0569], ["Ga", 0.9998, 0.3327, 0.0565], ["N", 0.0, 0.5, 0.0697], ["N", 0.1667, 0.8333, 0.0697], ["N", 0.0, 0.0, 0.0697], ["N", 0.1667, 0.3333, 0.0697], ["N", 0.3333, 0.6667, 0.0697], ["N", 0.3333, 0.1667, 0.0697], ["N", 0.5, 0.5, 0.0697], ["N", 0.6667, 0.8333, 0.0697], ["N", 0.5, 0.0, 0.0697], ["N", 0.6667, 0.3333, 0.0697], ["N", 0.8333, 0.6667, 0.0697], ["N", 0.8333, 0.1667, 0.0697], ["Ga", 0.0, 0.5, 0.1118], ["Ga", 0.1667, 0.8333, 0.1118], ["Ga", 0.0, 0.0, 0.1118], ["Ga", 0.1667, 0.3333, 0.1118], ["Ga", 0.3333, 0.6667, 0.1118], ["Ga", 0.3333, 0.1667, 0.1118], ["Ga", 0.5, 0.5, 0.1118], ["Ga", 0.6667, 0.8333, 0.1118], ["Ga", 0.5, 0.0, 0.1118], ["Ga", 0.6667, 0.3333, 0.1118], ["Ga", 0.8333, 0.6667, 0.1118], ["Ga", 0.8333, 0.1667, 0.1118], ["N", 0.1667, 0.6667, 0.1256], ["N", 0.3333, 1.0, 0.1256], ["N", 0.1667, 0.1667, 0.1256], ["N", 0.3333, 0.5, 0.1256], ["N", 0.5, 0.8333, 0.1256], ["N", 0.5, 0.3333, 0.1256], ["N", 0.6667, 0.6667, 0.1256], ["N", 0.8333, 1.0, 0.1256], ["N", 0.6667, 0.1667, 0.1256], ["N", 0.8333, 0.5, 0.1256], ["N", 0.0, 0.8333, 0.1256], ["N", 1.0, 0.3333, 0.1256], ["Ga", 0.1667, 0.6667, 0.1677], ["Ga", 0.3333, 1.0, 0.1677], ["Ga", 0.1667, 0.1667, 0.1677], ["Ga", 0.3333, 0.5, 0.1677], ["Ga", 0.5, 0.8333, 0.1677], ["Ga", 0.5, 0.3333, 0.1677], ["Ga", 0.6667, 0.6667, 0.1677], ["Ga", 0.8333, 1.0, 0.1677], ["Ga", 0.6667, 0.1667, 0.1677], ["Ga", 0.8333, 0.5, 0.1677], ["Ga", 0.0, 0.8333, 0.1677], ["Ga", 1.0, 0.3333, 0.1677], ["N", 0.0, 0.5, 0.1814], ["N", 0.1667, 0.8333, 0.1814], ["N", 0.0, 0.0, 0.1814], ["N", 0.1667, 0.3333, 0.1814], ["N", 0.3333, 0.6667, 0.1814], ["N", 0.3333, 0.1667, 0.1814], ["N", 0.5, 0.5, 0.1814], ["N", 0.6667, 0.8333, 0.1814], ["N", 0.5, 0.0, 0.1814], ["N", 0.6667, 0.3333, 0.1814], ["N", 0.8333, 0.6667, 0.1814], ["N", 0.8333, 0.1667, 0.1814], ["Ga", 0.0, 0.5, 0.2236], ["Ga", 0.1667, 0.8333, 0.2236], ["Ga", 0.0, 0.0, 0.2236], ["Ga", 0.1667, 0.3333, 0.2236], ["Ga", 0.3333, 0.6667, 0.2236], ["Ga", 0.3333, 0.1667, 0.2236], ["Ga", 0.5, 0.5, 0.2236], ["Ga", 0.6667, 0.8333, 0.2236], ["Ga", 0.5, 0.0, 0.2236], ["Ga", 0.6667, 0.3333, 0.2236], ["Ga", 0.8333, 0.6667, 0.2236], ["Ga", 0.8333, 0.1667, 0.2236], ["N", 0.1667, 0.6667, 0.2373], ["N", 0.3333, 1.0, 0.2373], ["N", 0.1667, 0.1667, 0.2373], ["N", 0.3333, 0.5, 0.2373], ["N", 0.5, 0.8333, 0.2373], ["N", 0.5, 0.3333, 0.2373], ["N", 0.6667, 0.6667, 0.2373], ["N", 0.8333, 1.0, 0.2373], ["N", 0.6667, 0.1667, 0.2373], ["N", 0.8333, 0.5, 0.2373], ["N", 0.0, 0.8333, 0.2373], ["N", 1.0, 0.3333, 0.2373], ["H", 0.3333, 1.0, 0.2593], ["H", 0.1667, 0.1667, 0.2593], ["H", 0.3333, 0.5, 0.2593], ["H", 0.5, 0.8333, 0.2593], ["H", 0.6667, 0.6667, 0.2593], ["H", 0.6667, 0.1667, 0.2593], ["H", 0.8333, 0.5, 0.2593], ["H", 0.0, 0.8333, 0.2593], ["H", 1.0, 0.3333, 0.2593], ["Al", 0.0069, 0.0279, 0.7691], ["O", 0.1595, 0.7242, 0.854], ["O", 0.8972, 0.1913, 0.697], ["Al", 0.8196, 0.5951, 0.892], ["O", 0.5287, 0.5433, 0.6428], ["O", 0.5785, 0.6184, 0.6952], ["O", 0.0212, 0.8236, 0.9227], ["O", 0.5015, 0.0067, 0.6473], ["O", 0.1558, 0.0841, 0.6876], ["Er", 0.8199, 0.2135, 0.7371], ["O", 0.5159, 0.1791, 0.9078], ["O", 0.6604, 0.983, 0.7433], ["Er", 0.6818, 0.8037, 0.7247], ["Al", 0.5485, 0.8523, 0.8495], ["Er", 0.0519, 0.832, 0.8237], ["Al", 0.0188, 0.9341, 0.8928], ["O", 0.0536, 0.3132, 0.9132], ["O", 0.8105, 0.6657, 0.6445], ["O", 0.0925, 0.9953, 0.8581], ["Al", 0.7479, 0.6872, 0.8503], ["Al", 0.2004, 0.0062, 0.7155], ["Er", 0.4699, 0.0415, 0.8094], ["Er", 0.9909, 0.8587, 0.6692], ["O", 0.5667, 0.7054, 0.767], ["O", 0.8694, 0.9264, 0.9112], ["O", 0.5213, 0.0135, 0.9569], ["Er", 0.7032, 0.0207, 0.6714], ["O", 0.6623, 0.1669, 0.7824], ["O", 0.1563, 0.8317, 0.6457], ["O", 0.6381, 0.3388, 0.9588], ["O", 0.1923, 0.6061, 0.9015], ["O", 0.3824, 0.7029, 0.8613], ["O", 0.1496, 0.5837, 0.6939], ["Al", 0.6578, 0.5104, 0.9479], ["O", 0.1626, 0.3267, 0.9634], ["O", 0.1751, 0.3195, 0.6477], ["O", 0.448, 0.2164, 0.7931], ["Er", 0.1016, 0.6718, 0.9352], ["O", 0.2562, 0.8395, 0.8068], ["Al", 0.668, 0.704, 0.6605], ["O", 0.2712, 0.2779, 0.8343], ["O", 0.4973, 0.4872, 0.9596], ["O", 0.1576, 0.0857, 0.7448], ["O", 0.185, 0.8581, 0.9643], ["O", 0.1674, 0.0868, 0.9134], ["O", 0.6157, 0.7195, 0.8643], ["O", 0.472, 0.3534, 0.6977], ["Al", 0.099, 0.133, 0.8376], ["O", 0.7158, 0.5122, 0.8601], ["Er", 0.3778, 0.5021, 0.8493], ["Al", 0.6225, 0.3028, 0.7782], ["O", 0.6374, 0.4055, 0.7488], ["Al", 0.1703, 0.2593, 0.7448], ["O", 0.0516, 0.7569, 0.771], ["Er", 0.0244, 0.4387, 0.88], ["O", 0.7553, 0.6515, 0.7352], ["O", 0.49, 0.4991, 0.81], ["O", 0.2318, 0.6457, 0.7553], ["Er", 0.6978, 0.6109, 0.7808], ["O", 0.2163, 0.4069, 0.7226], ["O", 0.6544, 0.835, 0.6411], ["O", 0.3538, 0.0032, 0.7051], ["Er", 0.7523, 0.0163, 0.9263], ["Er", 0.0054, 0.3567, 0.6676], ["O", 0.3357, 0.1892, 0.642], ["O", 0.848, 0.3336, 0.8481], ["Al", 0.3703, 0.3143, 0.802], ["O", 0.3394, 0.1438, 0.9587], ["O", 0.0119, 0.4785, 0.9623], ["Er", 0.3553, 0.5684, 0.7788], ["Al", 0.2296, 0.7984, 0.7687], ["Er", 0.9418, 0.6309, 0.731], ["Al", 0.875, 0.8331, 0.9442], ["Al", 0.7999, 0.5011, 0.6564], ["O", 0.4731, 0.8119, 0.8129], ["O", 0.7345, 0.854, 0.9608], ["O", 0.3141, 0.8637, 0.9143], ["O", 0.818, 0.741, 0.817], ["O", 0.0201, 0.0226, 0.6391], ["O", 0.019, 0.978, 0.9635], ["Er", 0.4944, 0.1887, 0.6748], ["Al", 0.5044, 0.1669, 0.944], ["O", 0.3221, 0.6379, 0.6462], ["O", 0.4065, 0.4913, 0.8968], ["O", 0.7218, 0.4357, 0.8037], ["O", 0.3231, 0.7015, 0.9609], ["O", 0.8186, 0.6553, 0.9621], ["Er", 0.2619, 0.3094, 0.9245], ["Al", 0.8196, 0.1573, 0.8526], ["O", 0.7065, 0.9993, 0.8341], ["O", 0.8395, 0.1863, 0.6419], ["O", 0.0674, 0.0351, 0.8047], ["O", 0.993, 0.195, 0.8523], ["Al", 0.2829, 0.717, 0.8285], ["O", 0.8985, 0.7568, 0.8729], ["Al", 0.1417, 0.5174, 0.7279], ["O", 0.4566, 0.9461, 0.8622], ["Al", 0.4992, 0.9823, 0.7249], ["O", 0.2896, 0.3456, 0.7729], ["O", 0.3947, 0.9386, 0.7584], ["O", 0.5441, 0.8042, 0.9174], ["Al", 0.6322, 0.4882, 0.714], ["O", 0.8576, 0.1811, 0.9603], ["O", 0.8374, 0.8912, 0.7657], ["Al", 0.0153, 0.3303, 0.949], ["Er", 0.3754, 0.4733, 0.677], ["Er", 0.6777, 0.9258, 0.7861], ["O", 0.4974, 0.8516, 0.7005], ["O", 0.659, 0.3464, 0.6434], ["Al", 0.5558, 0.6585, 0.9027], ["O", 0.6865, 0.6029, 0.9141], ["O", 0.7973, 0.8574, 0.6841], ["O", 0.9116, 0.5217, 0.9053], ["O", 0.2421, 0.5457, 0.8192], ["Al", 0.717, 0.3752, 0.8387], ["Al", 0.1723, 0.1569, 0.654], ["Al", 0.4235, 0.8381, 0.9378], ["O", 0.5723, 0.2078, 0.8459], ["Al", 0.289, 0.7689, 0.8822], ["O", 0.783, 0.5093, 0.6935], ["Al", 0.1655, 0.9846, 0.9438], ["Al", 0.559, 0.1163, 0.8781], ["O", 0.9508, 0.4993, 0.6441], ["Er", 0.3031, 0.79, 0.673], ["O", 0.7209, 0.1141, 0.8863], ["O", 0.6278, 0.1439, 0.7064], ["O", 0.9969, 0.1811, 0.7591], ["O", 0.9652, 0.4421, 0.738], ["O", 0.0738, 0.8277, 0.7098]]}, "structure_after_r2scan": {"lattice_angstrom": [[9.567, 5.524, 0.0], [-9.567, 5.524, 0.0], [0.0, 0.0, 46.469]], "sites_fractional": [["Ga", 0.9962, 0.5032, 0.6049], ["Ga", 0.1658, 0.8338, 0.6061], ["Ga", 0.9967, 0.001, 0.6001], ["Ga", 0.1693, 0.3351, 0.6042], ["Ga", 0.3304, 0.6638, 0.6068], ["Ga", 0.337, 0.1704, 0.6029], ["Ga", 0.5025, 0.5045, 0.604], ["Ga", 0.6615, 0.8346, 0.6025], ["Ga", 0.4993, 0.9998, 0.6069], ["Ga", 0.6621, 0.3303, 0.6037], ["Ga", 0.8288, 0.6676, 0.6023], ["Ga", 0.8317, 0.1682, 0.6036], ["N", 0.1641, 0.6667, 0.5912], ["N", 0.333, 0.0006, 0.5913], ["N", 0.1683, 0.1703, 0.5894], ["N", 0.3333, 0.4999, 0.5908], ["N", 0.4931, 0.8326, 0.5906], ["N", 0.5007, 0.3374, 0.5897], ["N", 0.666, 0.6697, 0.589], ["N", 0.8298, 0.0014, 0.589], ["N", 0.6636, 0.1657, 0.5902], ["N", 0.8293, 0.5004, 0.5901], ["N", 0.9983, 0.8317, 0.5901], ["N", 0.0029, 0.3377, 0.5914], ["Ga", 0.1668, 0.6668, 0.5491], ["Ga", 0.3336, 0.9994, 0.5489], ["Ga", 0.1679, 0.1682, 0.5475], ["Ga", 0.3334, 0.5006, 0.5486], ["Ga", 0.498, 0.8333, 0.5487], ["Ga", 0.5004, 0.3343, 0.5479], ["Ga", 0.6665, 0.6671, 0.5475], ["Ga", 0.8321, 0.0001, 0.5474], ["Ga", 0.6654, 0.1657, 0.5483], ["Ga", 0.8329, 0.4998, 0.548], ["Ga", 0.0005, 0.8324, 0.5479], ["Ga", 0.0009, 0.3344, 0.5486], ["N", 0.0, 0.5, 0.5341], ["N", 0.1667, 0.8333, 0.5341], ["N", 0.0, 0.0, 0.5341], ["N", 0.1667, 0.3333, 0.5341], ["N", 0.3333, 0.6667, 0.5341], ["N", 0.3333, 0.1667, 0.5341], ["N", 0.5, 0.5, 0.5341], ["N", 0.6667, 0.8333, 0.5341], ["N", 0.5, 0.0, 0.5341], ["N", 0.6667, 0.3333, 0.5341], ["N", 0.8333, 0.6667, 0.5341], ["N", 0.8333, 0.1667, 0.5341], ["Ga", 0.0, 0.5, 0.492], ["Ga", 0.1667, 0.8333, 0.492], ["Ga", 0.0, 0.0, 0.492], ["Ga", 0.1667, 0.3333, 0.492], ["Ga", 0.3333, 0.6667, 0.492], ["Ga", 0.3333, 0.1667, 0.492], ["Ga", 0.5, 0.5, 0.492], ["Ga", 0.6667, 0.8333, 0.492], ["Ga", 0.5, 0.0, 0.492], ["Ga", 0.6667, 0.3333, 0.492], ["Ga", 0.8333, 0.6667, 0.492], ["Ga", 0.8333, 0.1667, 0.492], ["N", 0.1667, 0.6667, 0.4782], ["N", 0.3333, 1.0, 0.4782], ["N", 0.1667, 0.1667, 0.4782], ["N", 0.3333, 0.5, 0.4782], ["N", 0.5, 0.8333, 0.4782], ["N", 0.5, 0.3333, 0.4782], ["N", 0.6667, 0.6667, 0.4782], ["N", 0.8333, 1.0, 0.4782], ["N", 0.6667, 0.1667, 0.4782], ["N", 0.8333, 0.5, 0.4782], ["N", 0.0, 0.8333, 0.4782], ["N", 1.0, 0.3333, 0.4782], ["Ga", 0.1667, 0.6667, 0.4361], ["Ga", 0.3333, 1.0, 0.4361], ["Ga", 0.1667, 0.1667, 0.4361], ["Ga", 0.3333, 0.5, 0.4361], ["Ga", 0.5, 0.8333, 0.4361], ["Ga", 0.5, 0.3333, 0.4361], ["Ga", 0.6667, 0.6667, 0.4361], ["Ga", 0.8333, 1.0, 0.4361], ["Ga", 0.6667, 0.1667, 0.4361], ["Ga", 0.8333, 0.5, 0.4361], ["Ga", 0.0, 0.8333, 0.4361], ["Ga", 1.0, 0.3333, 0.4361], ["N", 0.0, 0.5, 0.4223], ["N", 0.1667, 0.8333, 0.4223], ["N", 0.0, 0.0, 0.4223], ["N", 0.1667, 0.3333, 0.4223], ["N", 0.3333, 0.6667, 0.4223], ["N", 0.3333, 0.1667, 0.4223], ["N", 0.5, 0.5, 0.4223], ["N", 0.6667, 0.8333, 0.4223], ["N", 0.5, 0.0, 0.4223], ["N", 0.6667, 0.3333, 0.4223], ["N", 0.8333, 0.6667, 0.4223], ["N", 0.8333, 0.1667, 0.4223], ["Ga", 0.0, 0.5, 0.3802], ["Ga", 0.1667, 0.8333, 0.3802], ["Ga", 0.0, 0.0, 0.3802], ["Ga", 0.1667, 0.3333, 0.3802], ["Ga", 0.3333, 0.6667, 0.3802], ["Ga", 0.3333, 0.1667, 0.3802], ["Ga", 0.5, 0.5, 0.3802], ["Ga", 0.6667, 0.8333, 0.3802], ["Ga", 0.5, 0.0, 0.3802], ["Ga", 0.6667, 0.3333, 0.3802], ["Ga", 0.8333, 0.6667, 0.3802], ["Ga", 0.8333, 0.1667, 0.3802], ["N", 0.1667, 0.6667, 0.3665], ["N", 0.3333, 1.0, 0.3665], ["N", 0.1667, 0.1667, 0.3665], ["N", 0.3333, 0.5, 0.3665], ["N", 0.5, 0.8333, 0.3665], ["N", 0.5, 0.3333, 0.3665], ["N", 0.6667, 0.6667, 0.3665], ["N", 0.8333, 1.0, 0.3665], ["N", 0.6667, 0.1667, 0.3665], ["N", 0.8333, 0.5, 0.3665], ["N", 0.0, 0.8333, 0.3665], ["N", 1.0, 0.3333, 0.3665], ["H", 0.3333, 1.0, 0.3445], ["H", 0.1667, 0.1667, 0.3445], ["H", 0.3333, 0.5, 0.3445], ["H", 0.5, 0.8333, 0.3445], ["H", 0.6667, 0.6667, 0.3445], ["H", 0.6667, 0.1667, 0.3445], ["H", 0.8333, 0.5, 0.3445], ["H", 0.0, 0.8333, 0.3445], ["H", 1.0, 0.3333, 0.3445], ["Ga", 0.0026, 0.4963, 0.0007], ["Ga", 0.1699, 0.8344, 0.0019], ["Ga", 0.0036, 0.999, 0.0015], ["Ga", 0.1696, 0.3318, 0.001], ["Ga", 0.3329, 0.6685, 0.9984], ["Ga", 0.3368, 0.1634, 0.999], ["Ga", 0.4964, 0.4988, 0.9993], ["Ga", 0.6773, 0.8328, 0.9982], ["Ga", 0.5035, 0.9963, 0.9986], ["Ga", 0.6656, 0.3328, 0.9992], ["Ga", 0.8346, 0.6652, 0.0017], ["Ga", 0.8363, 0.1648, 0.999], ["N", 0.1664, 0.6651, 0.0143], ["N", 0.3411, 0.0009, 0.014], ["N", 0.1728, 0.1658, 0.0136], ["N", 0.3333, 0.5024, 0.0132], ["N", 0.5074, 0.8329, 0.012], ["N", 0.4994, 0.3317, 0.0134], ["N", 0.666, 0.6637, 0.0139], ["N", 0.8376, 0.0017, 0.014], ["N", 0.6685, 0.1665, 0.0119], ["N", 0.8335, 0.4961, 0.0131], ["N", 0.0001, 0.8302, 0.0152], ["N", 0.0009, 0.3295, 0.0143], ["Ga", 0.1668, 0.6663, 0.0559], ["Ga", 0.3351, 0.0008, 0.0559], ["Ga", 0.168, 0.1667, 0.0558], ["Ga", 0.3337, 0.501, 0.0555], ["Ga", 0.5013, 0.8333, 0.0549], ["Ga", 0.4996, 0.3331, 0.0555], ["Ga", 0.6661, 0.6666, 0.0557], ["Ga", 0.8335, 0.0003, 0.0557], ["Ga", 0.6669, 0.1666, 0.0551], ["Ga", 0.8333, 0.4993, 0.0557], ["Ga", 0.9998, 0.8327, 0.0565], ["Ga", 0.9998, 0.3324, 0.056], ["N", 0.0, 0.5, 0.0697], ["N", 0.1667, 0.8333, 0.0697], ["N", 0.0, 0.0, 0.0697], ["N", 0.1667, 0.3333, 0.0697], ["N", 0.3333, 0.6667, 0.0697], ["N", 0.3333, 0.1667, 0.0697], ["N", 0.5, 0.5, 0.0697], ["N", 0.6667, 0.8333, 0.0697], ["N", 0.5, 0.0, 0.0697], ["N", 0.6667, 0.3333, 0.0697], ["N", 0.8333, 0.6667, 0.0697], ["N", 0.8333, 0.1667, 0.0697], ["Ga", 0.0, 0.5, 0.1118], ["Ga", 0.1667, 0.8333, 0.1118], ["Ga", 0.0, 0.0, 0.1118], ["Ga", 0.1667, 0.3333, 0.1118], ["Ga", 0.3333, 0.6667, 0.1118], ["Ga", 0.3333, 0.1667, 0.1118], ["Ga", 0.5, 0.5, 0.1118], ["Ga", 0.6667, 0.8333, 0.1118], ["Ga", 0.5, 0.0, 0.1118], ["Ga", 0.6667, 0.3333, 0.1118], ["Ga", 0.8333, 0.6667, 0.1118], ["Ga", 0.8333, 0.1667, 0.1118], ["N", 0.1667, 0.6667, 0.1256], ["N", 0.3333, 1.0, 0.1256], ["N", 0.1667, 0.1667, 0.1256], ["N", 0.3333, 0.5, 0.1256], ["N", 0.5, 0.8333, 0.1256], ["N", 0.5, 0.3333, 0.1256], ["N", 0.6667, 0.6667, 0.1256], ["N", 0.8333, 1.0, 0.1256], ["N", 0.6667, 0.1667, 0.1256], ["N", 0.8333, 0.5, 0.1256], ["N", 0.0, 0.8333, 0.1256], ["N", 1.0, 0.3333, 0.1256], ["Ga", 0.1667, 0.6667, 0.1677], ["Ga", 0.3333, 1.0, 0.1677], ["Ga", 0.1667, 0.1667, 0.1677], ["Ga", 0.3333, 0.5, 0.1677], ["Ga", 0.5, 0.8333, 0.1677], ["Ga", 0.5, 0.3333, 0.1677], ["Ga", 0.6667, 0.6667, 0.1677], ["Ga", 0.8333, 1.0, 0.1677], ["Ga", 0.6667, 0.1667, 0.1677], ["Ga", 0.8333, 0.5, 0.1677], ["Ga", 0.0, 0.8333, 0.1677], ["Ga", 1.0, 0.3333, 0.1677], ["N", 0.0, 0.5, 0.1814], ["N", 0.1667, 0.8333, 0.1814], ["N", 0.0, 0.0, 0.1814], ["N", 0.1667, 0.3333, 0.1814], ["N", 0.3333, 0.6667, 0.1814], ["N", 0.3333, 0.1667, 0.1814], ["N", 0.5, 0.5, 0.1814], ["N", 0.6667, 0.8333, 0.1814], ["N", 0.5, 0.0, 0.1814], ["N", 0.6667, 0.3333, 0.1814], ["N", 0.8333, 0.6667, 0.1814], ["N", 0.8333, 0.1667, 0.1814], ["Ga", 0.0, 0.5, 0.2236], ["Ga", 0.1667, 0.8333, 0.2236], ["Ga", 0.0, 0.0, 0.2236], ["Ga", 0.1667, 0.3333, 0.2236], ["Ga", 0.3333, 0.6667, 0.2236], ["Ga", 0.3333, 0.1667, 0.2236], ["Ga", 0.5, 0.5, 0.2236], ["Ga", 0.6667, 0.8333, 0.2236], ["Ga", 0.5, 0.0, 0.2236], ["Ga", 0.6667, 0.3333, 0.2236], ["Ga", 0.8333, 0.6667, 0.2236], ["Ga", 0.8333, 0.1667, 0.2236], ["N", 0.1667, 0.6667, 0.2373], ["N", 0.3333, 1.0, 0.2373], ["N", 0.1667, 0.1667, 0.2373], ["N", 0.3333, 0.5, 0.2373], ["N", 0.5, 0.8333, 0.2373], ["N", 0.5, 0.3333, 0.2373], ["N", 0.6667, 0.6667, 0.2373], ["N", 0.8333, 1.0, 0.2373], ["N", 0.6667, 0.1667, 0.2373], ["N", 0.8333, 0.5, 0.2373], ["N", 0.0, 0.8333, 0.2373], ["N", 1.0, 0.3333, 0.2373], ["H", 0.3333, 1.0, 0.2593], ["H", 0.1667, 0.1667, 0.2593], ["H", 0.3333, 0.5, 0.2593], ["H", 0.5, 0.8333, 0.2593], ["H", 0.6667, 0.6667, 0.2593], ["H", 0.6667, 0.1667, 0.2593], ["H", 0.8333, 0.5, 0.2593], ["H", 0.0, 0.8333, 0.2593], ["H", 1.0, 0.3333, 0.2593], ["Al", 0.0079, 0.0161, 0.7683], ["O", 0.1491, 0.6947, 0.8532], ["O", 0.892, 0.1739, 0.6967], ["Al", 0.8111, 0.5826, 0.8916], ["O", 0.5239, 0.5374, 0.6431], ["O", 0.58, 0.6021, 0.6961], ["O", 0.0217, 0.8212, 0.922], ["O", 0.5072, 0.0068, 0.6469], ["O", 0.1554, 0.0775, 0.6873], ["Er", 0.82, 0.1971, 0.7369], ["O", 0.5208, 0.1657, 0.9066], ["O", 0.6628, 0.9643, 0.7412], ["Er", 0.6935, 0.7887, 0.7253], ["Al", 0.5436, 0.833, 0.8475], ["Er", 0.0535, 0.8173, 0.8219], ["Al", 0.0139, 0.9239, 0.8915], ["O", 0.0461, 0.3133, 0.9109], ["O", 0.8093, 0.6554, 0.645], ["O", 0.0944, 0.975, 0.8568], ["Al", 0.7465, 0.6715, 0.8486], ["Al", 0.1993, 0.9963, 0.7147], ["Er", 0.4702, 0.0248, 0.808], ["Er", 0.9892, 0.8519, 0.6685], ["O", 0.5728, 0.6882, 0.7661], ["O", 0.8665, 0.9212, 0.9106], ["O", 0.5194, 0.0072, 0.9561], ["Er", 0.6985, 0.0074, 0.672], ["O", 0.6551, 0.1478, 0.7798], ["O", 0.1551, 0.8283, 0.6456], ["O", 0.6346, 0.335, 0.9579], ["O", 0.1931, 0.6019, 0.9023], ["O", 0.3777, 0.6845, 0.8605], ["O", 0.1357, 0.5911, 0.6976], ["Al", 0.6533, 0.5068, 0.9477], ["O", 0.1549, 0.3225, 0.9615], ["O", 0.1719, 0.3121, 0.648], ["O", 0.4403, 0.1947, 0.7923], ["Er", 0.1025, 0.6708, 0.9344], ["O", 0.2566, 0.8212, 0.8066], ["Al", 0.665, 0.6939, 0.6612], ["O", 0.2666, 0.2625, 0.8324], ["O", 0.4972, 0.4893, 0.9599], ["O", 0.1582, 0.0757, 0.7439], ["O", 0.1827, 0.8545, 0.9633], ["O", 0.1616, 0.0837, 0.912], ["O", 0.6112, 0.7029, 0.862], ["O", 0.4814, 0.3383, 0.6974], ["Al", 0.098, 0.112, 0.836], ["O", 0.7152, 0.497, 0.8592], ["Er", 0.3747, 0.4837, 0.8477], ["Al", 0.615, 0.2838, 0.7773], ["O", 0.624, 0.3912, 0.7494], ["Al", 0.169, 0.2484, 0.7433], ["O", 0.0594, 0.742, 0.7682], ["Er", 0.0243, 0.4492, 0.8785], ["O", 0.7675, 0.6383, 0.7353], ["O", 0.489, 0.4821, 0.8091], ["O", 0.2373, 0.6254, 0.7559], ["Er", 0.6991, 0.5907, 0.7799], ["O", 0.2084, 0.3881, 0.7182], ["O", 0.656, 0.8279, 0.6415], ["O", 0.3533, 0.9941, 0.7049], ["Er", 0.746, 0.0057, 0.9254], ["Er", 0.0008, 0.3396, 0.6682], ["O", 0.3381, 0.1907, 0.6429], ["O", 0.848, 0.3192, 0.8479], ["Al", 0.3667, 0.2984, 0.8002], ["O", 0.3391, 0.1385, 0.9576], ["O", 0.0095, 0.4784, 0.9611], ["Er", 0.3638, 0.5604, 0.78], ["Al", 0.2344, 0.7798, 0.7684], ["Er", 0.9563, 0.6208, 0.7283], ["Al", 0.8745, 0.8322, 0.9438], ["Al", 0.8008, 0.4903, 0.6567], ["O", 0.4676, 0.7817, 0.811], ["O", 0.7334, 0.8538, 0.9602], ["O", 0.3141, 0.8576, 0.913], ["O", 0.8244, 0.7189, 0.8157], ["O", 0.0194, 0.0146, 0.6389], ["O", 0.0187, 0.9761, 0.9629], ["Er", 0.4978, 0.173, 0.6747], ["Al", 0.5037, 0.1614, 0.9427], ["O", 0.3071, 0.6379, 0.6453], ["O", 0.398, 0.477, 0.8951], ["O", 0.7166, 0.415, 0.8028], ["O", 0.3206, 0.698, 0.9603], ["O", 0.8151, 0.654, 0.9612], ["Er", 0.2418, 0.3023, 0.9216], ["Al", 0.8157, 0.1399, 0.8514], ["O", 0.6928, 0.9863, 0.8311], ["O", 0.8386, 0.175, 0.6425], ["O", 0.0716, 0.0155, 0.8032], ["O", 0.9803, 0.1583, 0.8495], ["Al", 0.2767, 0.6933, 0.8281], ["O", 0.8885, 0.7452, 0.873], ["Al", 0.1413, 0.5029, 0.7279], ["O", 0.4469, 0.9255, 0.8603], ["Al", 0.5002, 0.9681, 0.7244], ["O", 0.2921, 0.3393, 0.7707], ["O", 0.3995, 0.9195, 0.7582], ["O", 0.5403, 0.7941, 0.916], ["Al", 0.6394, 0.476, 0.7146], ["O", 0.8524, 0.1762, 0.9585], ["O", 0.8374, 0.8808, 0.7654], ["Al", 0.0076, 0.3282, 0.9471], ["Er", 0.3831, 0.4409, 0.678], ["Er", 0.6709, 0.9061, 0.7842], ["O", 0.4924, 0.8425, 0.6983], ["O", 0.6565, 0.3382, 0.6435], ["Al", 0.5474, 0.6453, 0.901], ["O", 0.6755, 0.5879, 0.9129], ["O", 0.7958, 0.844, 0.6842], ["O", 0.9138, 0.521, 0.9048], ["O", 0.2388, 0.5225, 0.819], ["Al", 0.7142, 0.3573, 0.838], ["Al", 0.1698, 0.1492, 0.6539], ["Al", 0.4219, 0.8317, 0.9368], ["O", 0.5705, 0.1881, 0.8443], ["Al", 0.2897, 0.7584, 0.8813], ["O", 0.7872, 0.4942, 0.6938], ["Al", 0.1641, 0.9827, 0.9428], ["Al", 0.5535, 0.0958, 0.8766], ["O", 0.9497, 0.4845, 0.6444], ["Er", 0.2927, 0.7784, 0.674], ["O", 0.7125, 0.0886, 0.8843], ["O", 0.6281, 0.1311, 0.7061], ["O", 0.997, 0.1686, 0.758], ["O", 0.9639, 0.4228, 0.7377], ["O", 0.071, 0.8207, 0.7078]]}, "definitions": "The barrier for holes is the channel's valence edge less the insulator's, and that for electrons is the insulator's conduction edge less the channel's. By our own rule, the glass's valence edge passes over one filled level for every 20 anions, which in oxides usually puts it 0.2 to 0.7 eV under the highest, and with nitrogen can put it further. Its conduction edge passes over up to as many empty levels that are spread over fewer than ten atoms.", "run_times": ["r²SCAN and HSE06 on the channel's crystal in our DFT code (4 atoms): 11 s on 16 vCPUs (Intel Xeon).", "melt, quench and vibrations of the glass with PET-MAD, 6 runs (110 atoms): 2,093 to 2,158 s each on 4 vCPUs (AMD EPYC).", "r²SCAN relaxation of the glass in our DFT code, 6 runs (110 atoms): 193 to 524 s each on 16 vCPUs (AMD EPYC, Intel Xeon).", "levels of the glass in our DFT code, once with HSE06 and twice with dielectric-dependent PBE0, 6 runs (110 atoms): 209 to 415 s each on 16 vCPUs (AMD EPYC, Intel Xeon).", "melt and quench of the insulator on the channel with PET-MAD, 10 runs (297 atoms): 701 to 1,843 s each on 16 vCPUs (AMD EPYC, Intel Xeon).", "r²SCAN relaxation of the stack in our DFT code, 10 runs (387 atoms): 411 to 1,306 s each on 16 vCPUs (Intel Xeon)."]}